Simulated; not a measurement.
{"material": "I4/mcm Hf₂Si(211) on Im-3m W(110)", "family": "joints between two conductors", "design": {"substrate": "W", "film": "Hf2Si", "fit": 1}, "method": "One abrupt interface between two stoichiometric slabs in vacuum, at 0 K, with the film strained to the substrate. Indices are on the axes of each space group's standard setting. Each crystal was relaxed beforehand in r²SCAN+rVV10 in VASP. The learned potential PET-MAD ranked its faces and endings, and with D3 chose the arrangement, and but for magnetic metals and some other magnets set the film's thinning and inner displacements and each slab's far face, which DFT holds as they are. r²SCAN+rVV10 in our DFT code (PAW, 480 eV, dipole correction) relaxed up to 6 Å on each side of the interface, and the same atoms of each slab alone, for up to three pairs of endings. The values are those of the pair with the highest work of separation less the cost of its two cuts, which is the potential's less what the bare slabs gain in DFT.", "check_against_measurements": {"summary": "The works were compared with published values for 30 pairs. The 6 pairs of solid elements, whose values rest on estimated surface energies, were 0.27 J/m² off (root mean square), but the 24 of a metal on a carbide, nitride or boride, mostly measured as liquid drops and then raised by 28% (the median by which the solid metals' calculated surface energies exceed their liquids' measured surface tensions), were 1.3 J/m² too high on average, and their differences hardly beat predicting none (1.15 against 1.26 J/m²). The work functions of 41 faces, nearly all of elements, were 0.31 eV off, and 0.11 eV too low on average. Works between other compounds, and the distance, are unchecked. About a fifth of the library was added after this comparison: most of its magnets, ordered alloys and semimetals, every crystal of over 24 atoms, and those with Pr, Nd or a noble gas.", "properties": {"work of separation": {"bar": "missed, with an error in a change of 1.18 J/m², against a bar of 0.45 and 1.44 for predicting no change", "least_change_taken_as_resolved": "1.45 J/m²"}, "contact potential": {"bar": "missed, with an error in a change of 0.41 eV, against a bar of 0.30 and 0.82 for predicting no change", "least_change_taken_as_resolved": "0.45 eV"}}}, "warnings": ["Nothing tests whether the two crystals would react, or whether this interface could be grown. Other faces, endings or oxygen contents can give very different values."], "substrate": {"formula": "W", "space_group": "Im-3m", "lattice_lengths_A": [3.159, 3.159, 3.159], "face": "(110)", "cells_in_the_ending": 1, "outer_planes_before_relaxing": "W, W at 2.2 Å", "bare_work_function_eV": 4.97}, "film": {"formula": "Hf2Si", "space_group": "I4/mcm", "lattice_lengths_A": [6.538, 6.538, 5.157], "face": "(211)", "cells_in_the_ending": 1, "outer_planes_before_relaxing": "HfSi, Hf₂ at 0.6 Å, HfSi at 1.2 Å, HfSi at 2.7 Å", "note": "The lattice lengths are the unstrained crystal's, and the bare levels the strained film's.", "bare_work_function_eV": 4.24}, "fit": "1 cell of Hf₂Si(211) on 6 of W(110), with [1-1-1] along [1-13], in 42.3 Å² and 66 atoms; the film is strained by −0.6% and −1.7% in the plane and +0.7% along its normal", "values": {"work_of_separation_J_per_m2": 5.11, "shortest_distance_across_A": 2.47, "contact_potential_eV": -0.74}, "standard_errors": {}, "definitions": {"work_of_separation_J_per_m2": "The energy to part the interface into two relaxed slabs, with the film still strained.", "shortest_distance_across_A": "The shortest distance between an atom of the substrate and one of the film.", "contact_potential_eV": "The film's work function less the substrate's, on the bare faces that join."}, "search": ["the learned potential PET-MAD, with D3's dispersion, relaxed 32 placings, and has a work of separation of 5.48 J/m² for this one", "Hf₂Si ends, before relaxing and in one cell of its face, in HfSi, Hf₂ at 0.6 Å, HfSi at 1.2 Å, HfSi at 2.7 Å"], "other_endings": [], "bonding": "shortest distance across 2.47 Å (Si–W, the film's atom first); contacts within 1.17 times their covalent radii and 0.7 Å of both atoms' shortest: Si–W 11.8 per nm² at 2.47–2.98 Å, Hf–W 28.3 per nm² at 2.65–3.24 Å", "structure": {"cell_A": [[0.912, 5.158, 0.0], [-8.207, 0.0, 0.0], [0.0, 0.0, 38.4]], "symbols": "W W W W W W W W W W W W W W W W W W W W W W W W W W W W W W W W W W W W Si Hf Hf Hf Hf Si Si Hf Hf Hf Hf Si Si Hf Hf Hf Hf Si Si Hf Hf Hf Hf Si Si Hf Hf Hf Hf Si", "substrate_atoms": 36, "positions_from_the_learned_potential_A": [[-4.56, 1.29, 6.98], [-5.47, 0.0, 9.13], [-4.56, 1.29, 11.36], [-5.47, 0.0, 13.59], [-4.56, 1.31, 15.8], [-5.45, 0.01, 17.95], [-5.47, 3.87, 6.98], [-6.38, 2.58, 9.13], [-5.47, 3.87, 11.36], [-6.39, 2.58, 13.59], [-5.47, 3.88, 15.81], [-6.39, 2.61, 17.99], [-1.82, 1.29, 6.98], [-2.73, 0.0, 9.13], [-1.82, 1.29, 11.36], [-1.82, 5.16, 13.6], [-1.82, 1.29, 15.85], [-1.87, 5.07, 18.03], [-2.73, 3.87, 6.98], [-3.65, 2.58, 9.13], [-2.74, 3.87, 11.36], [-3.64, 2.58, 13.6], [-2.72, 3.87, 15.83], [-3.69, 2.55, 18.1], [-7.29, 1.29, 6.98], [-8.21, 0.0, 9.13], [-7.3, 1.29, 11.36], [-0.0, 0.0, 13.6], [-7.31, 1.29, 15.83], [-8.16, 0.04, 18.22], [0.0, 3.87, 6.98], [-0.91, 2.58, 9.13], [0.0, 3.87, 11.36], [-0.91, 2.58, 13.6], [0.01, 3.87, 15.85], [-0.97, 2.54, 18.06], [-5.9, 2.76, 31.42], [-1.82, 0.75, 31.06], [-3.34, 3.62, 30.79], [-6.87, 0.23, 30.68], [-0.2, 3.07, 30.33], [-4.37, 1.17, 30.2], [-1.83, 4.73, 28.81], [-5.91, 2.84, 28.59], [-0.22, 0.52, 28.28], [-2.78, 2.24, 28.14], [-4.36, 5.11, 27.82], [-0.25, 3.18, 27.55], [-6.87, 1.63, 26.27], [-1.85, 4.87, 26.04], [-4.34, 2.56, 25.72], [-6.9, 4.29, 25.55], [-1.2, 1.98, 25.23], [-5.29, 0.06, 25.0], [-2.79, 3.67, 23.7], [-6.87, 1.74, 23.48], [-0.25, 4.61, 23.17], [-3.73, 1.17, 23.01], [-5.32, 4.0, 22.66], [-1.19, 2.14, 22.51], [-7.79, 0.5, 21.14], [-2.8, 3.77, 20.8], [-5.24, 1.35, 20.5], [0.29, 3.2, 20.48], [-2.07, 1.0, 20.33], [-5.38, 3.96, 19.93]], "relaxed_positions_A": [[-4.56, 1.29, 6.98], [-5.47, 0.0, 9.13], [-4.56, 1.29, 11.36], [-5.47, 0.0, 13.58], [-4.56, 1.3, 15.8], [-5.45, -0.01, 17.95], [-5.47, 3.87, 6.98], [-6.38, 2.58, 9.13], [-5.47, 3.87, 11.36], [-6.39, 2.58, 13.59], [-5.48, 3.87, 15.81], [-6.39, 2.61, 18.0], [-1.82, 1.29, 6.98], [-2.73, 0.0, 9.13], [-1.82, 1.29, 11.36], [-1.82, 5.16, 13.59], [-1.82, 1.29, 15.86], [-1.87, 5.07, 18.02], [-2.73, 3.87, 6.98], [-3.65, 2.58, 9.13], [-2.74, 3.87, 11.36], [-3.65, 2.58, 13.59], [-2.73, 3.87, 15.82], [-3.69, 2.54, 18.09], [-7.29, 1.29, 6.98], [-8.21, 0.0, 9.13], [-7.3, 1.29, 11.36], [-0.01, -0.0, 13.6], [-7.32, 1.28, 15.82], [-8.16, 0.04, 18.22], [0.0, 3.87, 6.98], [-0.91, 2.58, 9.13], [0.0, 3.87, 11.36], [-0.91, 2.58, 13.6], [0.0, 3.87, 15.85], [-0.97, 2.55, 18.05], [-5.9, 2.73, 31.45], [-1.82, 0.72, 31.09], [-3.34, 3.59, 30.82], [-6.87, 0.2, 30.71], [-0.21, 3.04, 30.35], [-4.37, 1.14, 30.22], [-1.83, 4.7, 28.84], [-5.91, 2.81, 28.62], [-0.22, 0.49, 28.31], [-2.78, 2.21, 28.17], [-4.37, 5.08, 27.84], [-0.26, 3.16, 27.57], [-6.87, 1.6, 26.3], [-1.85, 4.84, 26.07], [-4.35, 2.53, 25.74], [-6.9, 4.26, 25.58], [-1.2, 1.95, 25.26], [-5.29, 0.04, 25.02], [-2.79, 3.64, 23.73], [-6.87, 1.7, 23.5], [-0.25, 4.58, 23.17], [-3.74, 1.14, 23.03], [-5.32, 3.98, 22.7], [-1.21, 2.12, 22.54], [-7.78, 0.46, 21.15], [-2.78, 3.75, 20.83], [-5.23, 1.33, 20.51], [0.3, 3.17, 20.49], [-2.07, 0.97, 20.34], [-5.36, 3.94, 19.94]], "largest_force_eV_per_A": 0.019}, "run_times": ["structure search with the learned potential PET-MAD and D3 (66 atoms): 113 s on 16 vCPUs (AMD EPYC).", "r²SCAN+rVV10 relaxation of a slab in our DFT code, 3 runs (30 to 66 atoms): 55 to 119 s each on 16 vCPUs (AMD EPYC, Intel Xeon).", "r²SCAN+rVV10 single point of a slab in our DFT code, 3 runs (30 to 66 atoms): 58 to 224 s each on 16 vCPUs (AMD EPYC, Intel Xeon)."]}